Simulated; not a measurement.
{"formula": "C8H16Cl2S2Se", "space_group": "C2/c", "property": "relaxed structure and formation energy", "method": {"name": "r²SCAN+rVV10", "program": "dft", "known_error": "On molecular and organic crystals with hydrogen in our tests, none with a Hubbard U, it put 14 formation energies 0.1 eV per atom below their measured enthalpies, and made volumes 5% too small, on average. Its competing phases and elements may have used any of our builds. Put on one zero, their energies agreed within 0.13 meV per atom in nine of ten, but about one magnetic run in fifty ended in another state."}, "notes": ["The hull is built from a list of measured and predicted phases of these elements, in the same method. Most of those were relaxed by a learned potential and then loosely by DFT, which in a few left the potential's cell as it was.", "The formation energy leaves out zero-point energy, which matters with so much hydrogen.", "The cohesive energy is relative to free atoms, and not to free molecules.", "An organic compound can lie far above the hull and still keep, since its bonds change only over high barriers.", "The groups are judged by their atoms' distances, and leave out bonds to metals.", "A label such as C1 counts that element's sites, in the structure's order.", "Our list of phases has no other structure of this formula, so none was compared.", "In a crystal of molecules, the gap in r²SCAN+rVV10 was typically 35 to 45% narrower than by G₀W₀ in our tests."], "values": {"formation_energy_eV_per_atom": -0.197, "energy_above_hull_meV_per_atom": 45, "cohesive_energy_eV_per_atom": 4.01, "band_gap_eV": 2.49, "gap_is_direct": true, "least_direct_gap_eV": 2.49, "density_g_per_cm3": 1.83, "volume_Å3_per_atom": 10.19, "magnetic_order": "none", "covalent_groups_of_non_metals_per_formula_unit": {"C4H8S": 2, "SeCl2": 1}, "dimensions_of_bonding": 0, "is_polar": false, "nearest_neighbours_Å": {"C–H": 1.09, "C–S": 1.82, "Se–Cl": 2.43}, "neighbours": {"C1 and C3": "2 H at 1.09 Å (108° apart) and 2 C at 1.52 to 1.53 Å (C–C–C 106 to 108°)", "C2 and C4": "2 H at 1.09 Å (110° apart), 1 C at 1.52 to 1.53 Å and 1 S at 1.82 to 1.84 Å (C–C–S 105 to 107°)", "H1, H2, H3, H4, H5, H6, H7 and H8": "1 C at 1.09 Å", "Se": "2 Cl at 2.43 Å and 2 S at 2.56 Å [SeCl₂S₂ square, angles 82 to 98°]", "S": "2 C at 1.82 and 1.84 Å (94° apart) and 1 Se at 2.56 Å", "Cl": "1 Se at 2.43 Å"}, "lowest_mixture_of_other_formulas": [{"formula": "CH4", "space_group": "I-43m", "share_of_atoms": 0.603, "formation_energy_eV_per_atom": -0.258, "structure_is_from": "the Materials Project"}, {"formula": "C", "share_of_atoms": 0.155}, {"formula": "HCl", "space_group": "Cmc2_1", "share_of_atoms": 0.138, "formation_energy_eV_per_atom": -0.632, "structure_is_from": "the Materials Project"}, {"formula": "S", "share_of_atoms": 0.069}, {"formula": "Se", "share_of_atoms": 0.035}], "energy_above_that_mixture_meV_per_atom": 45}, "structure": {"cell": {"a": 15.466, "b": 9.086, "c": 9.015, "beta": 111.06}, "sites": [["C", "8f", 0.0859, 0.3948, 0.1539], ["C", "8f", 0.117, 0.3373, 0.023], ["C", "8f", 0.1559, 0.3373, 0.3095], ["C", "8f", 0.1704, 0.1735, 0.2877], ["H", "8f", 0.0166, 0.3519, 0.1348], ["H", "8f", 0.0637, 0.3371, 0.9048], ["H", "8f", 0.0825, 0.4849, 0.6514], ["H", "8f", 0.1206, 0.104, 0.315], ["H", "8f", 0.1326, 0.3515, 0.4094], ["H", "8f", 0.1788, 0.3933, 0.0195], ["H", "8f", 0.2217, 0.3954, 0.3367], ["H", "8f", 0.2405, 0.1367, 0.3559], ["Se", "4a", 0, 0, 0], ["S", "8f", 0.1514, 0.1468, 0.0763], ["Cl", "8f", 0.1025, 0.188, 0.6622]], "relaxed_in": "r²SCAN+rVV10", "before_relaxation": {"source": "a measured one from the Crystallography Open Database", "space_group": "C2/c", "cell": {"a": 15.591, "b": 9.133, "c": 9.089, "beta": 110.82}, "sites": [["C", "8f", 0.0879, 0.3924, 0.1528], ["C", "8f", 0.1176, 0.3338, 0.0218], ["C", "8f", 0.1574, 0.3335, 0.3068], ["C", "8f", 0.1699, 0.1701, 0.2839], ["H", "8f", 0.0253, 0.358, 0.1389], ["H", "8f", 0.0667, 0.34, 0.9189], ["H", "8f", 0.0881, 0.4992, 0.6528], ["H", "8f", 0.1256, 0.1121, 0.3154], ["H", "8f", 0.1346, 0.3486, 0.3943], ["H", "8f", 0.1705, 0.3901, 0.0157], ["H", "8f", 0.2167, 0.3853, 0.3324], ["H", "8f", 0.2328, 0.1389, 0.3487], ["Se", "4a", 0, 0, 0], ["S", "8f", 0.1496, 0.1433, 0.074], ["Cl", "8f", 0.0999, 0.1878, 0.6576]]}}, "measured": ["Measured at 100 K: a = 15.591 Å, b = 9.133 Å, c = 9.089 Å and β = 110.82° (Jolleys et al., Dalton transactions, 2013; COD 7022436). The relaxed volume is 2.3% smaller. In the measured cell, the relaxed fractional coordinates put every atom but H within 0.06 Å of its measured place, and every H within 0.16 Å. A measured place of H is often rough, above all where it was found with X-rays, which hardly see H and put it too near the atom that it is bonded to."], "notes_on_the_results": {"notes": ["DFT reaches this structure both by itself and after a learned potential has taken the relaxation's first steps. No distortion of lower symmetry was looked for, except any that an order of spins or orbitals brings, so the crystal may be unstable against one.", "The strongest bonds, judged by their lengths, form separate C₈H₁₆SeS₂Cl₂ groups, and the shortest contact between those is H–H at 2.20 Å. Between atoms other than H it is C–Cl at 3.46 Å.", "The formation energy is relative to graphite, H₂ molecules, trigonal Se, orthorhombic S₈ and Cl₂ molecules.", "No moments survive from a start with parallel spins.", "The band gap is direct, at the zone-boundary point k = (1, 0, 0). The valence bands are as high at Γ, to within 0.01 eV. Here k is in the reciprocal axes of the conventional cell."]}, "run_times": {"relaxation_and_ground_state": ["The learned potential PET-MAD, first guess at the structure, which DFT may not use (58 atoms): 24 s on 4 vCPUs (AMD EPYC).", "r²SCAN+rVV10 single point, 2 runs (58 atoms, spin-polarised): 13 s (18 k-points) and 13 s (24 k-points) on 16 vCPUs (AMD EPYC).", "r²SCAN+rVV10 relaxation, 3 runs (58 atoms): from 15 s (12 k-points, 7 steps) to 26 s (18 k-points, 11 steps) on 16 vCPUs (AMD EPYC), summing to 57 s.", "r²SCAN+rVV10 single point with band energies, 2 runs (58 atoms, 24 k-points): 11 s (bands at 24 k-points) and 15 s (bands at 53 k-points) on 16 vCPUs (AMD EPYC).", "Together these used 31 vCPU-minutes."]}}